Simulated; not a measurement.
{"formula": "NiPdGe", "space_group": "P4/nmm", "property": "orbital make-up of the electronic states", "method": {"name": "r²SCAN, with Löwdin's projections of the states", "program": "our DFT code", "known_error": "In our tests on 61 crystals, our DFT code and VASP agreed within 0.05 eV on a centre and 1 point on a share nine times in ten, but another choice of orbitals often changes a share by 10 to 60% of itself, and typically moves a centre by 0.1 eV, or by 0.3 for an early metal's d and 0.7 for a metal's p."}, "notes": ["Our DFT code projects the states on free atoms' orbitals, made orthogonal by Löwdin's method, and our own script averages over energy, so counts and shares are approximate.", "A shell's centre is the mean energy of the middle 80% of its filled states, over all its element's atoms, and its marks are the means around their 10% and 90% points. Its count includes its share of the bonds, so a formally empty shell has one too.", "Energies are from the Fermi level, and states are counted down to −12 eV, or −17 for Ge 4s and Ge 4p. A shell may have gaps between its marks, so its centre is a mean and needn't be a level. Weight in a distant band can pull a mark far out, and the centre too.", "Densities of states are of both spins, and are converged to about 5%, except beside narrow peaks and in dips. Those at the Fermi level are averaged over about 0.1 eV, so beside a steep edge they take in its tail.", "The rest of the states lies in shells that aren't named, such as most elements' outer s, or in no orbital, as between the atoms. Most metals' empty p shells aren't projected on, so their neighbours' counts and shares take in part of that weight."], "caution": "The crystal's structure or ground state is in some doubt; see the notes after the results.", "structure": {"origin_choice": 2, "cell": {"a": 3.609, "c": 6.215}, "sites": [["Ni", "2a", 0.75, 0.25, 0], ["Pd", "2c", 0.25, 0.25, 0.3603], ["Ge", "2c", 0.25, 0.25, 0.756]], "relaxed_in": "r²SCAN", "starting_structure": "a calculated one from the Materials Project"}, "values": {"filled_shells": {"Ni 3d": {"electrons_per_atom": 8.9, "centre_eV": -2.41, "lower_mark_eV": -4.4, "upper_mark_eV": -1.3}, "Pd 4d": {"electrons_per_atom": 9.3, "centre_eV": -3.81, "lower_mark_eV": -5.7, "upper_mark_eV": -2.1}, "Ge 4s": {"electrons_per_atom": 1.5, "centre_eV": -9.99, "lower_mark_eV": -11.5, "upper_mark_eV": -3.6}, "Ge 4p": {"electrons_per_atom": 2.9, "centre_eV": -4.73, "lower_mark_eV": -6.8, "upper_mark_eV": -1.6}}, "states_at_the_fermi_level_per_eV_per_atom": 0.15, "mean_states_per_eV_per_atom_in_ranges_from_the_fermi_level": {"−1.5 to 0 eV": 0.47, "−0.3 to 0 eV": 0.11, "0 to 0.3 eV": 0.19, "0 to 1.5 eV": 0.44}, "shares_at_the_fermi_level_percent": {"Ni 3d": 42, "Ge 4p": 32, "Pd 4d": 14, "Ge 4s": 6, "the rest": 5}, "states_at_the_fermi_level_per_eV_per_atom_of_its_element": {"Ni 3d": 0.19, "Pd 4d": 0.065, "Ge 4s": 0.03, "Ge 4p": 0.15}}, "ground_state": {"method": "r²SCAN", "program": "our DFT code", "energy_above_hull_meV_per_atom": 0, "magnetic_order": "none"}, "notes_on_the_results": {"notes": ["Within 1.5 eV of the Fermi level the density of states, per eV and atom and averaged over about 0.1 eV, is highest (1.87) at the lower end of that range. Within 1.5 eV of the Fermi level it is lowest (0.095) at −0.25 eV.", "The remaining notes are on the crystal's structure and ground state.", "Learned potentials relaxed some other structures of this formula and put them higher, and DFT didn't calculate them, so one may still be lower."]}, "run_times": {"this_property": ["Our DFT code, r²SCAN single point with density of states (6 atoms, 600 k-points, 3,564-point k-mesh for the density of states): 21 s on 4 vCPUs (AMD EPYC)."]}}